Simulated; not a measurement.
{"formula": "Ti2Cu2Zn", "space_group": "Cmmm", "property": "orbital make-up of the electronic states", "method": {"name": "r²SCAN, with Löwdin's projections of the states", "program": "our DFT code", "known_error": "In our tests on 61 crystals, our DFT code and VASP agreed within 0.05 eV on a centre and 1 point on a share nine times in ten, but another choice of orbitals often changes a share by 10 to 60% of itself, and typically moves a centre by 0.1 eV, or by 0.3 for an early metal's d and 0.7 for a metal's p."}, "notes": ["Our DFT code projects the states on free atoms' orbitals, made orthogonal by Löwdin's method, and our own script averages over energy, so counts and shares are approximate.", "A shell's centre is the mean energy of the middle 80% of its filled states, over all its element's atoms, and its marks are the means around their 10% and 90% points. Its count includes its share of the bonds, so a formally empty shell has one too.", "In our tests against measurement (in arXiv:1505.05245 and arXiv:2007.11150), r²SCAN put the d states of Zn and Cd 1.6 to 3.2 eV too high.", "Energies are from the Fermi level, and states are counted down to −12 eV, or −17 for Ti 3d and Zn 3d. A shell may have gaps between its marks, so its centre is a mean and needn't be a level. Weight in a distant band can pull a mark far out, and the centre too.", "Densities of states are of both spins, and are converged to about 5%, except beside narrow peaks and in dips. Those at the Fermi level are averaged over about 0.1 eV, so beside a steep edge they take in its tail.", "The rest of the states lies in shells that aren't named, such as most elements' outer s, or in no orbital, as between the atoms. Most metals' empty p shells aren't projected on, so their neighbours' counts and shares take in part of that weight."], "structure": {"cell": {"a": 4.199, "b": 12.736, "c": 2.586}, "sites": [["Ti", "4i", 0, 0.1152, 0], ["Cu", "4j", 0, 0.3008, 0.5], ["Zn", "2c", 0.5, 0, 0.5]], "relaxed_in": "r²SCAN", "starting_structure": "a calculated one from the Alexandria database"}, "values": {"filled_shells": {"Ti 3d": {"electrons_per_atom": 3.1, "centre_eV": -1.57, "lower_mark_eV": -4.6, "upper_mark_eV": -0.3}, "Cu 3d": {"electrons_per_atom": 9.7, "centre_eV": -3.56, "lower_mark_eV": -4.5, "upper_mark_eV": -2.5}, "Zn 3d": {"electrons_per_atom": 9.9, "centre_eV": -7.35, "lower_mark_eV": -7.7, "upper_mark_eV": -7.0}}, "states_at_the_fermi_level_per_eV_per_atom": 0.63, "mean_states_per_eV_per_atom_in_ranges_from_the_fermi_level": {"−1.5 to 0 eV": 0.74, "−0.3 to 0 eV": 0.64, "0 to 0.3 eV": 0.72, "0 to 1.5 eV": 0.75}, "shares_at_the_fermi_level_percent": {"Ti 3d": 76, "Cu 3d": 7, "Zn 3d": 1, "the rest": 17}, "states_at_the_fermi_level_per_eV_per_atom_of_its_element": {"Ti 3d": 1.19, "Cu 3d": 0.11, "Zn 3d": 0.016}}, "ground_state": {"method": "r²SCAN", "program": "our DFT code", "energy_above_hull_meV_per_atom": 45, "magnetic_order": "none"}, "notes_on_the_results": {"notes": ["Within 1.5 eV of the Fermi level the density of states, per eV and atom and averaged over about 0.1 eV, is highest (1.04) at −0.75 eV. Within 1.5 eV of the Fermi level it is lowest (0.53) at the lower end of that range."]}, "run_times": {"this_property": ["Our DFT code, r²SCAN single point with density of states (5 atoms, 1,134 k-points, 7,225-point k-mesh for the density of states): 18 s on 16 vCPUs (AMD EPYC)."]}}